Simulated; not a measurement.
{"formula": "La3GaAl3", "space_group": "C2/m", "property": "magnetic ground state among collinear orders", "method": {"name": "r²SCAN", "program": "dft", "known_error": "On metals with no moment on V to Ni or in an f shell in our tests, it told rightly whether a magnet has a net moment or is an antiferromagnet in 4 of 7, gave moments to 7 of 18 that have no magnetic order, and made weak magnets' moments several times too large. Its competing phases and elements may have used any of our builds. Put on one zero, their energies agreed within 0.13 meV per atom in nine of ten, but about one magnetic run in fifty ended in another state."}, "notes": ["The moments are spins alone, and a site's is that within a sphere whose radius is about 0.4 of its atom's shortest bond.", "A label such as La1 counts that element's sites, in the structure's order.", "The polarisation is averaged over about 0.1 eV."], "caution": "Some of these results are doubtful; see the notes after them.", "structure": {"cell": {"a": 11.356, "b": 4.664, "c": 15.053, "beta": 109.66}, "sites": [["La", "4i", 0.0387, 0, 0.384], ["La", "4i", 0.0989, 0, 0.9164], ["La", "4i", 0.2502, 0, 0.2226], ["Ga", "4i", 0.2539, 0, 0.6076], ["Al", "4i", 0.3643, 0, 0.4599], ["Al", "4i", 0.396, 0, 0.9261], ["Al", "4i", 0.4492, 0, 0.7643]], "relaxed_in": "r²SCAN", "starting_structure": "a calculated one from the Alexandria database"}, "values": {"magnetic_order": "ferromagnetic", "kind_of_order_is_decided_in_this_method": false, "net_moment_μB_per_formula_unit": 1.11, "magnetisation_T": 0.069, "site_moments_μB": {"La1": 0.12, "La2": 0.12, "La3": 0.16}, "spin_polarisation_at_fermi_level_percent": 45, "list_of_orders": [{"order": "parallel spins", "energy_meV_per_magnetic_atom": 0}, {"order": "spins opposed in all of the La3–La3 pairs at 8.37 Å", "energy_meV_per_magnetic_atom": 1.6}, {"order": "no moments", "energy_meV_per_magnetic_atom": 22}]}, "ground_state": {"method": "r²SCAN", "program": "dft", "energy_above_hull_meV_per_atom": 60}, "notes_on_the_results": {"notes": ["By their coarse meshes of k-points, the list's energies can be several meV off.", "The magnetic order is undecided, since the lowest states are too close to rank with confidence. One of them has opposed spins and no net moment, and the values are for another. DFT often gives a metal weak moments that the real one lacks, so this one's may not be real.", "This is the lowest state found from 13 collinear starts. The list's distances and energies, per La, are from rougher runs with fewer k-points, on the structure relaxed from parallel spins. With the full k-points, and relaxed only where that promised a gain, the best other state lies 1.7 meV per La higher."]}}